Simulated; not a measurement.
{"formula": "LaPt4Si12", "space_group": "Im-3", "property": "relaxed structure and formation energy", "method": {"name": "r²SCAN", "program": "dft", "known_error": "On alloys and other crystals with few anions or none in our tests, it missed measured formation enthalpies by 0.05 eV per atom and volumes by 1.5% on average. Its competing phases and elements may have used any of our builds. Put on one zero, their energies agreed within 0.13 meV per atom in nine of ten, but about one magnetic run in fifty ended in another state."}, "notes": ["A learned potential took the relaxation's first steps, and DFT finished it. No distortion of lower symmetry was looked for, except any that an order of spins or orbitals brings, so the crystal may be unstable against one.", "The values with spin–orbit coupling rest on a further run, with no atom moved. All the others leave it out.", "The hull is built from a list of measured and predicted phases of these elements, in the same method. Most of those were relaxed by a learned potential and then loosely by DFT, which in a few left the potential's cell as it was.", "In our tests the cohesive energies of 22 transition metals missed by 0.4 eV per atom on average, and a compound carries its elements' errors in proportion.", "The states at the Fermi level are averaged over about 0.1 eV.", "The formation energy is relative to double hcp La, fcc Pt and diamond Si.", "Our list of phases has no other structure of this formula, so none was compared."], "structure": {"cell": {"a": 8.378}, "sites": [["La", "2a", 0, 0, 0], ["Pt", "8c", 0.25, 0.25, 0.25], ["Si", "24g", 0, 0.1489, 0.3588]], "relaxed_in": "r²SCAN", "before_relaxation": {"source": "a calculated one from the Alexandria database", "space_group": "Im-3", "cell": {"a": 8.404}, "sites": [["La", "2a", 0, 0, 0], ["Pt", "8c", 0.25, 0.25, 0.25], ["Si", "24g", 0, 0.1485, 0.3591]]}}, "values": {"formation_energy_eV_per_atom": -0.471, "energy_above_hull_meV_per_atom": 45, "cohesive_energy_eV_per_atom": 5.33, "band_gap_eV": 0.0, "states_at_fermi_level_per_eV_per_atom": 0.56, "unenhanced_sommerfeld_coefficient_mJ_per_K2_per_mol_of_atoms": 1.33, "density_g_per_cm3": 7.1, "volume_Å3_per_atom": 17.29, "magnetic_order": "none", "formation_energy_with_spin_orbit_eV_per_atom": -0.47, "band_gap_with_spin_orbit_eV": 0.0, "states_at_fermi_level_with_spin_orbit_per_eV_per_atom": 0.54, "dimensions_of_bonding": 3, "is_polar": false, "nearest_neighbours_Å": {"Si–Si": 2.37, "Pt–Si": 2.44, "La–Si": 3.25}, "neighbours": {"La": "12 Si at 3.25 Å", "Pt": "6 Si at 2.44 Å [octahedron, angles 81 to 99°]", "Si": "2 Si at 2.37 and 2.50 Å, 2 Pt at 2.44 Å and 1 La at 3.25 Å [4 more Si at 3.17 Å]"}, "shortest_distances_of_other_pairs_Å": {"La–Pt": 3.63}, "lowest_mixture_of_other_formulas": [{"formula": "Si", "share_of_atoms": 0.412}, {"formula": "PtSi", "space_group": "Pnma", "share_of_atoms": 0.294, "formation_energy_eV_per_atom": -0.69, "structure_is_from": "the Materials Project"}, {"formula": "La2Pt3Si5", "space_group": "Ibam", "share_of_atoms": 0.294, "formation_energy_eV_per_atom": -1.063, "structure_is_by_analogy": true}], "energy_above_that_mixture_meV_per_atom": 45}, "notes_on_the_results": {"notes": ["The relaxed crystal is itself among the listed phases, one built by analogy with a form of LaPt₄Ge₁₂.", "No moments survive from a start with parallel spins."]}, "run_times": {"relaxation_and_ground_state": ["The learned potential PET-MAD, first guess at the structure, which DFT may not use (17 atoms): 13 s on 4 vCPUs (AMD EPYC).", "r²SCAN single point, 4 runs (17 atoms): from 8 s (5×5×5 k-mesh, light settings) to 15 s (7×7×7 k-mesh) on 4 vCPUs (AMD EPYC), summing to 50 s.", "r²SCAN relaxation (17 atoms, 5×5×5 k-mesh, 5 steps): 6 s on 16 vCPUs (AMD EPYC).", "r²SCAN single point with band energies (17 atoms, 6×6×6 k-mesh, bands at 59 k-points): 9 s on 16 vCPUs (AMD EPYC).", "r²SCAN single point with density of states (17 atoms, 4×4×4 k-mesh, 8×8×8 k-mesh for the density of states): 10 s on 16 vCPUs (AMD EPYC).", "r²SCAN+SOC single point with density of states (17 atoms, 4×4×4 k-mesh, 8×8×8 k-mesh for the density of states): 12 s on 16 vCPUs (AMD EPYC).", "Together these used 14 vCPU-minutes."]}}